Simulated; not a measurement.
{"formula": "CaPt2AlSi", "space_group": "P4/nmm", "property": "electron–phonon coupling and superconductivity", "method": {"name": "An attempt at harmonic phonons and their coupling to the electrons by linear response in r²SCAN, without spin–orbit coupling, and then at the isotropic Eliashberg equations, with an assumed μ* of 0.13, the conventional value (arXiv:cond-mat/9604124), which we take at the phonons' root mean square energy", "program": "dft", "known_error": "In our tests, several metals that have been made had an imaginary phonon in PBEsol, and of the 48 that didn't, three had one in r²SCAN."}, "notes": ["The DFT code relaxed the crystal again in r²SCAN, where its volume is the same. Linear response gave its harmonic phonons and their coupling to the electrons, on a mesh that stands for a supercell 12 Å wide. The electrons' smearing of 0.4 eV, with which the phonons were calculated, can hide a weak charge-density wave. For the sums over the Fermi surface, the phonons and their coupling were interpolated onto a much denser mesh.", "Spin–orbit coupling is left out, which may matter with Pt."], "caution": "Some of these results are doubtful; see the notes after them.", "values": {"electron_phonon_coupling_lambda": null, "superconducting_temperature_K": null}, "structure": {"origin_choice": 2, "cell": {"a": 4.146, "c": 10.418}, "sites": [["Ca", "2c", 0.25, 0.25, 0.2446], ["Pt", "2a", 0.75, 0.25, 0], ["Pt", "2c", 0.25, 0.25, 0.642], ["Al", "2b", 0.75, 0.25, 0.5], ["Si", "2c", 0.25, 0.25, 0.8729]], "relaxed_in": "r²SCAN", "starting_structure": "a calculated one from the Open Quantum Materials Database"}, "ground_state": {"method": "r²SCAN", "program": "dft", "energy_above_hull_meV_per_atom": 1, "magnetic_order": "none"}, "notes_on_the_results": {"notes": ["No value is given. In r²SCAN it has an imaginary harmonic phonon, of 2.3i meV at q = (0.25, 0, 0.5) in the reciprocal axes of the cell that is given. The crystal may distort, or be held by its atoms' own motion, or the functional may be wrong. A mode this small can also come from too few k-points. In that phonon, Pt has 61% of the atoms' mean square displacement and Si 34%. That displacement is 100% in the plane of a and b. Of the mean square motion between Pt and its nearest neighbours (Si and Al), 6% is along the bonds and the rest across them. The interpolated phonons have a larger imaginary one, of 3.0i meV, which may be a real instability or the interpolation's fault. There were 2 runs, in which the phonons' mesh, the k-points and the Fermi surface's mesh stood for supercells of the following widths. At 12, 35 and 94 Å, some phonons came out imaginary between the calculated wavevectors, and λ was 0.68. At 16, 31 and 94 Å, a calculated phonon was imaginary, at 2.3i meV. The last run that gave numbers is the one at 12, 35 and 94 Å.", "The run's numbers follow all the same. They may be far off.", "Coupling: λ = 0.68, with 0.50 states per eV per atom at r²SCAN's Fermi level. The phonons that couple have a logarithmic mean of 10.0 meV and a root mean square of 17.1 meV, so λ⟨ω²⟩ = 200 meV². That product goes inversely as the mass of the atoms that move, so it weighs light atoms most, and compares the strength of scattering only between crystals of like masses. The highest phonon is 45.0 meV.", "Phonons under 8.5 meV give half of λ. By wavevector, the 44% of the zone that couples most strongly gives half. The three lowest of the 30 branches give 39%. By the atoms that move, Ca gives 0.04, Pt gives 0.51, Al gives 0.06 and Si gives 0.08.", "Transition: the isotropic Eliashberg equations give 2.5 K with an assumed repulsion of μ* = 0.13 at the phonons' root mean square energy, 3.4 K with 0.10 and 1.7 K with 0.16. McMillan's formula gives 2.9 K, and Allen and Dynes's 3.0 K.", "The anisotropic equations, which let the gap vary over the Fermi surface as it can in a clean crystal, and follow the density of states away from the Fermi level, give 2.7 K. At a quarter of that temperature, the middle 90% of the states at the Fermi level have gaps of 0.29 to 0.55 meV, a spread of 67% of their mean.", "The coupling makes the electrons 1 + λ = 1.68 times as heavy, and with that their heat capacity over the temperature is γ = 9.95 mJ/(mol K²) per formula unit. The bands alone give a plasma energy of E = 5.1 eV and a Fermi speed of v = 0.60 × 10⁶ m/s, in the mean over directions. Without defects, the London penetration depth is then ħc√(1 + λ)/E = 50 nm. Mitrović's fit gives a superconducting gap of Δ = 0.383 meV for the isotropic transition, and so a coherence length of ħv/(πΔ(1 + λ)) = 194 nm.", "With an eighth of the points on the mesh for the Fermi surface, λ comes out within 1%, and the transition within 0.1 K. The full mesh's density of states is within 3% of the converged one. These numbers are from the run at 12, 35 and 94 Å. At q = (0, 0, 0.5), q = (0.5, 0, 0.5) and q = (0.5, 0.5, 0.5) in the reciprocal axes of the cell that is given, where a distortion would double the primitive cell, the phonons are merely interpolated, so an instability there could be missed. The usual correction of the interpolated phonons, from a finer mesh of k-points, couldn't be had, so they are interpolated plainly, which can put λ a fifth or more off."]}, "run_times": {"this_property": ["r²SCAN single point, 2 runs (10 atoms): 7 s (64 k-points) and 18 s (486 k-points) on 4 vCPUs (Intel Xeon).", "r²SCAN relaxation (10 atoms, 256 k-points, 5 steps): 10 s on 16 vCPUs (Intel Xeon).", "r²SCAN DFPT electron–phonon coupling with its ground state, Boltzmann resistivity and Eliashberg equations (10 atoms, 216 k-points, 8-point q-mesh, 4,096-point fine k- and q-mesh): 20 min on 60 vCPUs (Intel Xeon).", "r²SCAN DFPT electron–phonon coupling with its ground state, Boltzmann resistivity and Eliashberg equations, completed despite an imaginary phonon (10 atoms, 128 k-points, 16-point q-mesh, 3,456-point fine k- and q-mesh): 15 min on 60 vCPUs (Intel Xeon).", "Together these used 35 vCPU-hours."]}}